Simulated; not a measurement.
{"formula": "Sr2ZnSbP", "space_group": "Cmc2_1", "property": "lattice thermal conductivity", "of": {"temperature_K": 300}, "method": {"name": "the phonons' Boltzmann equation with three-phonon, four-phonon and isotope scattering, and wave-like tunnelling between branches, on forces from r²SCAN+rVV10", "program": "The DFT code, phono3py 4.13 and FourPhonon 1.3, with our own scripts for the force constants", "known_error": "In our test of r²SCAN near 300 K on 44 crystals that are bonded in three dimensions, it lay typically 13% above single crystals' measured values and 50% above polycrystals', and one in ten was off by a factor of 2."}, "notes": ["Sb and P are ordered here on sites with like surroundings, over which a real sample may mix them at random. The conductivity is the ordered model's. Scattering by disorder is left out, so the disordered alloy's may be several times lower, above all where it mixes unlike masses.", "The conductivity is a mean over directions, for the perfect lattice as it is at 0 K, whether or not that survives to this temperature.", "The force constants were fitted to the forces in 142 randomly displaced supercells, with Born charges found by perturbation theory with r²SCAN.", "The strongest bonds set the cubic forces' share, which says little of a loosely held atom.", "The carriers' medians are weighted by the heat that each mode carries, and that of the free path needn't be the product of the other two. These medians follow whichever modes still carry the heat, so more scattering can raise them.", "The carriers' speed along a direction is only its part that way, and the figures that name no direction are of the mean.", "Branches are counted from the lowest at each wavevector.", "The phonons' mesh has 918 wavevectors, and a listed mode's share of the heat is that of all its equivalent wavevectors together. The modes nearest Γ also stand for the longer waves that the mesh misses, so their shares, and those of the lowest frequencies, depend on the mesh.", "Tunnelling between branches is in the conductivity, and is left out of the shares of the heat and of the medians.", "An element's sites are numbered in the order in which the structure lists them.", "Wavevectors q are in the reciprocal axes of the conventional cell. After ≡ comes the shortest equivalent one.", "The values leave out spin–orbit coupling."], "caution": "The crystal's structure or ground state is in some doubt; see the notes after the results.", "values": {"conductivity_W_per_m_K": 2.2, "conductivity_by_axis_W_per_m_K": {"a": 3.5, "b": 1.5, "c": 1.7}, "isotopically_pure_conductivity_W_per_m_K": 2.2, "conductivity_in_100_nm_grains_W_per_m_K": 1.6, "conductivity_by_axis_within_one_100_nm_grain_W_per_m_K": {"a": 2.6, "b": 0.95, "c": 1.3}, "frequency_below_which_heat_is_carried_in_100_nm_grains_cm-1": {"50%": 54, "90%": 123}, "percent_of_heat_by_the_lowest_three_branches_in_100_nm_grains": 57, "lattice_thermal_diffusivity_mm2_per_s": 1.6, "isochoric_heat_capacity_MJ_per_m3_K": 1.38, "heat_carriers": {"median_free_path_nm": 26, "median_speed_km_per_s": 2.1, "median_lifetime_ps": 12, "percent_of_heat_capacity_that_carries_half_the_heat": 1.2}, "heat_carriers_along_the_best_direction": {"median_speed_km_per_s": 1.5, "median_lifetime_ps": 10.0, "percent_of_heat_capacity_that_carries_half_the_heat": 1.3}, "heat_carriers_along_the_worst_direction": {"median_speed_km_per_s": 1.7, "median_lifetime_ps": 21, "percent_of_heat_capacity_that_carries_half_the_heat": 0.2}, "frequency_below_which_heat_is_carried_cm-1": {"50%": 43, "90%": 107}, "percent_of_heat_by_frequency_cm-1": {"0 to 20": 15, "20 to 40": 32, "40 to 60": 21, "60 to 80": 14, "80 to 100": 6, "100 to 120": 5, "120 to 140": 2, "140 to 160": 1, "over 160": 4}, "percent_of_heat_by_branch": {"1": 23, "2": 22, "3": 23, "4": 3, "5": 5, "6": 4, "7 to 30": 19}, "modes_that_carry_the_most_heat": [{"branch": 3, "at": "q = (1/17, 0, 0)", "equivalent_wavevectors": 2, "frequency_cm-1": 22, "speed_km_per_s": 4.9, "lifetime_ps": 72, "percent_of_heat": 3.8}, {"branch": 3, "at": "q = (1/17, 1/3, 1/9)", "equivalent_wavevectors": 8, "frequency_cm-1": 37, "speed_km_per_s": 3.8, "lifetime_ps": 17, "percent_of_heat": 2.1}, {"branch": 3, "at": "q = (1/17, 0, 1/9)", "equivalent_wavevectors": 4, "frequency_cm-1": 28, "speed_km_per_s": 4.2, "lifetime_ps": 25, "percent_of_heat": 2.0}, {"branch": 3, "at": "q = (1/17, 1/3, 0)", "equivalent_wavevectors": 4, "frequency_cm-1": 33, "speed_km_per_s": 4.2, "lifetime_ps": 22, "percent_of_heat": 1.9}, {"branch": 3, "at": "q = (0, 1/3, 0)", "equivalent_wavevectors": 2, "frequency_cm-1": 25, "speed_km_per_s": 4.0, "lifetime_ps": 35, "percent_of_heat": 1.9}, {"branch": 3, "at": "q = (0, 1/3, 1/9)", "equivalent_wavevectors": 4, "frequency_cm-1": 31, "speed_km_per_s": 3.7, "lifetime_ps": 25, "percent_of_heat": 1.7}, {"branch": 2, "at": "q = (1/17, 1/3, 1/9)", "equivalent_wavevectors": 8, "frequency_cm-1": 24, "speed_km_per_s": 2.5, "lifetime_ps": 30, "percent_of_heat": 1.6}, {"branch": 1, "at": "q = (0, 0, 1/9)", "equivalent_wavevectors": 2, "frequency_cm-1": 12, "speed_km_per_s": 2.3, "lifetime_ps": 110, "percent_of_heat": 1.6}], "heat_capacity_weighted_anharmonic_linewidth_percent_of_frequency": 1.6, "cubic_forces_at_classical_thermal_displacements_percent_of_harmonic": 19, "four_phonon_percent_of_heat_carrying_phonons_scattering": 8, "tunnelling_percent_of_conductivity": 4}, "structure": {"cell": {"a": 4.351, "b": 18.385, "c": 7.192}, "sites": [["Sr", "4a", 0, 0.0115, 0], ["Sr", "4a", 0, 0.1925, 0.2413], ["Zn", "4a", 0, 0.3741, 0.0696], ["Sb", "4a", 0, 0.1657, 0.7455], ["P", "4a", 0, 0.4282, 0.7765]], "relaxed_in": "r²SCAN+rVV10", "starting_structure": "a calculated one, made by putting other elements into a structure from the Materials Project or the Crystallography Open Database and relaxing it with the learned potential PET-OMat"}, "ground_state": {"method": "r²SCAN+rVV10", "program": "dft", "energy_above_hull_meV_per_atom": 0, "magnetic_order": "none"}, "notes_on_the_results": {"notes": ["The conductivity would be 10% higher without four-phonon scattering, and 1% lower in the relaxation-time approximation.", "Our own correction for the longest sound waves, which phono3py's mesh samples poorly, gives 11% of the conductivity.", "The grains' walls are taken to scatter every phonon. The conductivity in grains includes 0.10 W/(m K) of tunnelling, which was calculated again with the walls' scattering added to the modes' widths. The values by axis within one grain include tunnelling.", "Tunnelling isn't calculated again for the mean values without four-phonon scattering and with one isotope of each element, but is held at 0.10 W/(m K).", "By the fitted force constants, the lowest optical mode at Γ is 55 cm⁻¹, with 62% of its kinetic energy on Sr (40% on Sr1 and 22% on Sr2) and 30% on Zn; and the lowest mode of the waves that double the cell, at the zone-boundary point q = (1, 0, 0) ≡ (0, 1, 0), is 35 cm⁻¹, moving the atoms mostly along c, with 40% of its kinetic energy on Sr (29% on Sr1 and 10% on Sr2), 32% on Sb and 20% on Zn. Under 40 cm⁻¹ the fit can be off by tens of cm⁻¹, and can hide a weak instability. A mode can be low because its atoms are heavy, so these shares needn't show which atom is held most loosely.", "A separate calculation of its harmonic spectrum, by frozen waves, found no imaginary mode at its own wavevectors.", "The remaining notes are on the crystal's structure and ground state.", "In r²SCAN+rVV10, a gap as narrow as this crystal's is often half the real one, or less."]}, "run_times": {"this_property": ["Drawing of randomly displaced supercells: 2 s on 4 vCPUs (AMD EPYC).", "r²SCAN+rVV10 single point, 146 runs: from 13 s (30 atoms, 24 k-points) to 70 s (50 atoms, 40 k-points) on 16 vCPUs (AMD EPYC), summing to 63 min.", "r²SCAN DFPT permittivity and Born charges with their ground state (10 atoms, 120 k-points, 720-point k-mesh for the density and further k-points of its own for the field's response): 3.6 min on 16 vCPUs (AMD EPYC).", "phono3py and FourPhonon, phonon Boltzmann transport with three-phonon scattering and randomly sampled four-phonon processes, after a fit of force constants to given forces (10 atoms, 918 three-phonon q-points): 4.0 min on 16 vCPUs (AMD EPYC).", "Together these used 19 vCPU-hours."]}}